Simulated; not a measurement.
{"formula": "Cu2ICl3", "space_group": "Pm", "property": "relaxed structure and formation energy", "method": {"name": "r²SCAN+rVV10", "program": "dft", "known_error": "On layered crystals in our tests, it missed measured formation enthalpies by 0.08 eV per atom and volumes by 1.9% on average. Its competing phases and elements may have used any of our builds. Put on one zero, their energies agreed within 0.13 meV per atom in nine of ten, but about one magnetic run in fifty ended in another state."}, "notes": ["The values with spin–orbit coupling rest on a further run, with no atom moved and the spins started along c. All the others leave it out.", "The hull is built from a list of measured and predicted phases of these elements, in the same method. Most of those were relaxed by a learned potential and then loosely by DFT, which in a few left the potential's cell as it was.", "In our tests the cohesive energies of 22 transition metals missed by 0.4 eV per atom on average, and a compound carries its elements' errors in proportion.", "A label such as Cu1 counts that element's sites, in the structure's order.", "The formation energy is relative to fcc Cu, solid I₂ and Cl₂ molecules.", "Our list of phases has no other structure of this formula, so none was compared.", "r²SCAN binds monovalent Cu in halides too weakly against divalent Cu and the metal, by 0.3 to 0.5 eV for each Cu atom in our tests against measurement. So it makes the real CuCl, CuBr and CuI unstable, and halides with less Cu too stable.", "Its gap is called direct or indirect in the zone of the magnetic cell, which is 4 times as large as the crystal's primitive cell and folds its bands.", "Its band edges weren't searched for again with spin–orbit coupling, so its gap with that may be too wide. Its two gaps alone don't show whether spin–orbit coupling has inverted the bands.", "Without a U, the gap in r²SCAN+rVV10 of a compound with moments on an open d shell can be several times too narrow.", "r²SCAN+rVV10 can choose the wrong magnetic order, or give one to a crystal that really has none."], "caution": "Some of these results are doubtful; see the notes after them.", "structure": {"cell": {"a": 7.172, "b": 3.382, "c": 6.931, "beta": 120.6}, "sites": [["Cu", "1a", 0, 0, 0], ["Cu", "1b", 0.4753, 0.5, 0.4808], ["I", "1a", 0.7393, 0, 0.4653], ["Cl", "1a", 0.2698, 0, 0.4977], ["Cl", "1b", 0.2174, 0.5, -0.0001], ["Cl", "1b", 0.7821, 0.5, -0.0037]], "relaxed_in": "r²SCAN+rVV10", "before_relaxation": {"source": "a calculated one from the Open Quantum Materials Database", "space_group": "Pm", "cell": {"a": 6.847, "b": 3.379, "c": 7.142, "beta": 116.84}, "sites": [["Cu", "1a", 0, 0, 0], ["Cu", "1b", 0.4783, 0.5, 0.4994], ["I", "1a", 0.7552, 0, 0.4859], ["Cl", "1a", 0.2614, 0, 0.5072], ["Cl", "1b", 0.2306, 0.5, 0.0036], ["Cl", "1b", 0.7721, 0.5, 0.0026]]}}, "values": {"formation_energy_eV_per_atom": -0.62, "energy_above_hull_meV_per_atom": 26, "cohesive_energy_eV_per_atom": 2.9, "band_gap_eV": 0.15, "gap_is_direct": false, "least_direct_gap_eV": 0.21, "density_g_per_cm3": 4.13, "volume_Å3_per_atom": 24.12, "magnetic_order": "antiferromagnetic", "kind_of_order_is_decided_in_this_method": true, "net_moment_μB_per_formula_unit": 0.0, "formation_energy_with_spin_orbit_eV_per_atom": -0.618, "band_gap_with_spin_orbit_eV": 0.08, "dimensions_of_bonding": 2, "is_polar": true, "nearest_neighbours_Å": {"Cu–Cl": 2.28, "Cu–I": 2.58}, "neighbours": {"Cu1": "5 Cl (2 at 2.29, 2 at 2.30 and 1 at 2.97 Å) and 1 I at 3.19 Å [CuCl₅I octahedron, uneven bonds, angles 85 to 95°]", "Cu2": "4 Cl (2 at 2.28, 1 at 2.87 and 1 at 3.10 Å, the nearest two 95° apart) and 2 I at 2.58 Å [CuCl₄I₂ octahedron, uneven bonds, angles 82 to 95°]", "I": "3 Cu (2 at 2.58 and 1 at 3.19 Å, the nearest two 82° apart)", "Cl1": "3 Cu (2 at 2.28 and 1 at 2.97 Å, the nearest two 95° apart)", "Cl2": "3 Cu (2 at 2.30 and 1 at 2.87 Å, the nearest two 95° apart)", "Cl3": "3 Cu (2 at 2.29 and 1 at 3.10 Å, the nearest two 95° apart)"}, "shortest_distances_of_other_pairs_Å": {"Cu–Cu": 3.38}, "lowest_mixture_of_other_formulas": [{"formula": "CuCl2", "space_group": "C2/m", "share_of_atoms": 0.75, "formation_energy_eV_per_atom": -0.804, "structure_is_from": "the Materials Project"}, {"formula": "Cu3I4", "space_group": "P-43m", "share_of_atoms": 0.194, "formation_energy_eV_per_atom": -0.217, "structure_is_from": "OQMD"}, {"formula": "I2", "share_of_atoms": 0.056}], "energy_above_that_mixture_meV_per_atom": 26}, "notes_on_the_results": {"notes": ["DFT reaches this structure both by itself and after a learned potential has taken the relaxation's first steps. No distortion of lower symmetry was looked for, except any that an order of spins or orbitals brings, so the crystal may be unstable against one.", "Through its 1 I and 5 Cl, Cu1 shares edges with 6 Cu. Through its 2 I and 4 Cl, Cu2 shares edges with 6 Cu.", "The strongest bonds, judged by their lengths, form layers, and the shortest contact between those is I–Cl at 3.70 Å.", "A non-collinear magnetic order, of which none was calculated, is likely to be lower.", "In its magnetic order, a distortion strains the crystal by up to 0.3% and shifts atoms by up to 0.03 Å, which is averaged out in the structure that is given. Before that averaging, half of Cu1 has 5 Cl (4 at 2.29 to 2.31 and 1 at 2.95 Å) and half has 5 Cl (1 at 2.29, 3 at 2.30 and 1 at 3.00 Å)."]}, "run_times": {"relaxation_and_ground_state": ["The learned potential PET-MAD, first guess at the structure, which DFT may not use (6 atoms): 19 s on 4 vCPUs (AMD EPYC).", "r²SCAN+rVV10 single point, 9 runs (6 atoms): from 13 s (64 k-points, spin-polarised) to 32 s (144 k-points, spin-polarised, light settings) on 4 vCPUs (Intel Xeon), summing to 3.4 min.", "r²SCAN+rVV10 single point, 13 runs (spin-polarised, light settings): from 8 s to 40 s (both of those: 12 atoms, 72 k-points) on 16 vCPUs (Intel Xeon), summing to 4.6 min.", "r²SCAN+rVV10 relaxation, 9 runs (spin-polarised): from 11 s (6 atoms, 112 k-points, 4 steps) to 2.9 min (24 atoms, 192 k-points, 2 steps) on 16 vCPUs (Intel Xeon), summing to 11 min.", "r²SCAN+rVV10 single point with band energies, 4 runs (24 atoms, spin-polarised): from 47 s (24 k-points, bands at 14 k-points) to 6.1 min (192 k-points, bands at 45 k-points) on 16 vCPUs (Intel Xeon), summing to 17 min.", "r²SCAN+rVV10+SOC single point with band energies (24 atoms, 24 k-points, bands at 14 k-points): 1.9 min on 16 vCPUs (Intel Xeon).", "Together these used 9.3 vCPU-hours."]}}